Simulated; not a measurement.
{"formula": "RbTl(SO4)2", "space_group": "R32", "property": "lattice thermal conductivity", "of": {"temperature_K": 300}, "method": {"name": "harmonic phonons by finite displacements in r²SCAN", "program": "Our DFT code for the forces and phonopy 4.13 for the interpolation, with our own scripts for the force constants and sums", "known_error": "In our tests of r²SCAN, 11 of 136 crystals with a measured structure had an imaginary mode, and in 7 crystals whose lowest mode was at 20i to 73i cm⁻¹, VASP's lay within 9 cm⁻¹ of it."}, "notes": ["The vibrations are calculated without spin–orbit coupling, which can shift them with such heavy atoms.", "The remaining notes are on the crystal's structure and ground state.", "A real form can lie above another if it is made at high pressure or temperature. DFT can also misrank two forms, as r²SCAN puts rutile above anatase, and hcp Co above bcc.", "The gap in r²SCAN is typically 20 to 30% too narrow, by our tests."], "caution": "Some of these results are doubtful; see the notes after them.", "structure": {"cell": {"a": 4.903, "c": 25.857}, "sites": [["Rb", "3a", 0, 0, 0], ["Tl", "3b", 0, 0, 0.5], ["S", "6c", 0, 0, 0.2415], ["O", "6c", 0, 0, 0.2976], ["O", "18f", 0.0052, 0.7159, 0.2219]], "relaxed_in": "r²SCAN", "starting_structure": "a calculated one from the Materials Project"}, "values": {"conductivity_W_per_m_K": null}, "ground_state": {"method": "r²SCAN", "program": "our DFT code", "energy_above_hull_meV_per_atom": 13, "magnetic_order": "none"}, "notes_on_the_results": {"notes": ["No conductivity was calculated, since the Boltzmann equation needs every phonon to be real.", "There are imaginary modes at 3 of the 4 wavevectors that were calculated. The lowest calculated mode is 57i cm⁻¹ at Γ. It has 79% of its kinetic energy on O. O moves furthest. So the crystal would distort at 0 K, unless zero-point motion prevents it. Heat can make such a structure stable, which harmonic phonons can't show.", "The remaining notes are on the crystal's structure and ground state.", "The crystal lies 13 meV per atom above another structure of this formula, one from OQMD in space group C2."]}, "run_times": {"this_property": ["Our DFT code, r²SCAN single point, 15 runs (12 atoms, 128 k-points): 12 to 27 s each on 4 vCPUs (AMD EPYC), summing to 5.0 min.", "Our DFT code, r²SCAN single point, 43 runs (24 atoms, 64 k-points): 10 to 16 s each on 16 vCPUs (AMD EPYC), summing to 9.6 min.", "Our DFT code, r²SCAN DFPT permittivity and Born charges with their ground state (12 atoms, 108 k-points, further k-points of its own for the field's response): 15 s on 16 vCPUs (AMD EPYC).", "phonopy, phonon spectrum and thermal properties from given force constants (12 atoms): 4 s on 4 vCPUs (AMD EPYC).", "phonopy, phonon density of states from given force constants (12 atoms): 2 s on 4 vCPUs (AMD EPYC).", "Together these used 3.0 vCPU-hours."]}}